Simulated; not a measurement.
{"material": "amorphous SiO₂/largely crystalline HfO₂ with an oxide layer of 50% Sr and 50% V", "family": "dipole layers between amorphous silica and largely crystalline hafnia", "design": {"dopant": "V", "codopant": "Sr", "share": 50}, "added_cations_1e14_per_cm2": {"Sr": 3.63, "V": 3.63}, "method": "Learned potentials made this structure. NEP89 quenched the two films, and PET-MAD relaxed them, and then, with every mass set to 25 u, melted the middle of the stack at 5000 K, held it at 3200 K for 4.5 ps, cooled it to 1400 K in 9 ps and then to 100 K, and relaxed it. r²SCAN at 500 eV (PAW, Γ point, dipole correction) then relaxed it for up to 12 steps, towards 0.12 eV/Å. Atoms tagged 0 stayed where the potentials put them, and those tagged 2 moved as one body. The undoped stacks' and crystalline oxides' values were calculated beforehand in the DFT code, with the same PAW files. A threshold shift is the vacuum step of a blank, which is the same stack with a layer of HfO₂, less this stack's.", "check_against_measurements": "This method missed its check: for six elements, differences between mean shifts were 0.32 V off, where 0.25 was allowed and predicting no change gives 0.44. That supports a large change's direction, and not its size. The other quantities are unchecked. Measured with Sr alone, in other stacks: the most negative of five caps of unknown dose (Kirsch et al., Applied Physics Letters, 2008), whose shifts were 0.25 to 0.6 V in size (Sivasubramani et al., VLSI Symposium 2007). No measured shift was compared for V.", "limits": "There is no silicon channel, gate metal or fixed charge, and the layer was put at the interface by hand. The potentials have no explicit long-range electrostatics. PET-MAD's energies favour large dipoles more than r²SCAN's do, so it probably exaggerates differences between layers. The slab's free faces can set its gap. The melt's height is fixed by an assumed volume for each oxide, which the added thickness mostly repeats.", "note": "This is one small glass. Its step scatters from glass to glass by 0.6 to 1.2 V, depending on the layer, so only the mean of many is a prediction. A state's shares are as the DFT code divides it among the atoms, and another division would give other shares.", "zero_of_the_shifts": "The blank only adds HfO₂ to HfO₂, which should shift nothing, yet its vacuum step lies 0.26 ± 0.05 V from that of the stack with no layer, for an unknown cause. So the zero of these shifts is unsure by about that much, and those from the blank were mostly more negative than the measured ones.", "threshold_shift_of_all_cells_V": {"mean": -0.648, "standard_error": 0.08, "cells": 126, "mean_from_the_stack_with_no_layer": -0.387}, "r2SCAN": {"vacuum_step_hafnia_less_silica_eV": -0.742, "slab_gap_eV": 2.575, "highest_filled_state_shares": {"O": 0.94, "Si": 0.04, "Hf": 0.0, "Sr": 0.01, "V": 0.0}, "lowest_empty_state_shares": {"O": 0.23, "Si": 0.0, "Hf": 0.02, "Sr": 0.01, "V": 0.75}, "threshold_shift_V": -0.808, "largest_force_left_eV_per_angstrom": 0.088, "dopants": {"Sr": {"effective_coordination_number": 4.64, "oxygen_bond_angstrom": 2.473, "share_of_its_oxygens_on_Si": 0.12, "share_of_its_oxygens_on_Hf": 0.56}, "V": {"effective_coordination_number": 3.88, "oxygen_bond_angstrom": 1.715, "share_of_its_oxygens_on_Si": 0.12, "share_of_its_oxygens_on_Hf": 0.5}}, "Si_O_Si_bridges": 46, "oxygens_on_one_Si": 4, "O_O_bonds": 0}, "structure_from_the_learned_potentials": {"cell_angstrom": [10.5, 10.5, 30.0], "elements": "O O Si O O O O O O O Si O O O Si Si O O Si Si O O Si Si O O Si O Si Si O Si Si Si Si Si O Si Si O Si O Si O O O O O Si O O O O O O Si O O O O O O O Si O O Si O O O O O Hf O O Hf O O O O O Hf Hf Hf O Hf O O O O Hf O O O Hf O O Hf Hf O O O O O O O Hf O O O Hf Hf Hf O O O O O O O O Hf O O O Hf Hf Hf O Hf O Hf O O Hf O O O O Hf Hf Hf O O O Sr O O V O Sr O V V Sr O O O Sr O O V O O O O", "tags": "0101110100101101000010010111110001110000000001010000111101111101111110002112122122111122222122111122112112122111211221212211211212222112112212211111111111111111111111", "positions_angstrom": [[8.918, 8.432, 8.533], [3.133, 0.028, 12.445], [9.775, 1.052, 7.3], [7.71, 9.887, 10.326], [9.993, 8.513, 10.86], [5.506, 0.374, 11.275], [4.837, 8.443, 8.131], [4.896, 2.925, 20.136], [6.283, 1.078, 8.747], [0.777, 1.049, 6.712], [7.671, 6.082, 12.104], [5.702, 6.305, 5.703], [0.782, 0.319, 11.098], [4.788, 6.726, 10.077], [7.134, 6.383, 6.575], [1.47, 10.305, 12.453], [3.78, 4.45, 5.448], [2.109, 9.531, 5.587], [1.842, 8.138, 6.429], [5.511, 2.351, 8.101], [1.098, 5.637, 14.433], [2.535, 3.349, 7.402], [4.111, 5.93, 6.099], [8.54, 3.386, 10.59], [6.579, 3.515, 7.879], [1.24, 8.683, 12.654], [0.344, 1.527, 10.138], [1.56, 6.824, 10.675], [0.487, 7.552, 11.671], [8.565, 8.49, 10.119], [4.159, 5.885, 7.723], [8.142, 3.76, 7.601], [2.794, 3.078, 8.971], [0.453, 2.199, 14.32], [2.322, 5.418, 11.044], [0.476, 4.964, 13.182], [8.94, 2.442, 7.0], [2.239, 0.499, 6.285], [9.228, 8.556, 6.943], [8.087, 7.658, 6.173], [5.133, 6.892, 8.566], [8.111, 5.044, 6.576], [3.501, 2.99, 6.137], [4.367, 2.756, 9.17], [4.866, 2.257, 6.627], [9.986, 2.683, 10.871], [2.849, 6.98, 5.78], [8.161, 4.595, 11.589], [3.508, 9.333, 8.461], [3.264, 0.193, 7.567], [6.653, 6.576, 8.117], [2.259, 8.384, 7.998], [7.845, 7.236, 10.903], [10.316, 3.482, 13.53], [3.486, 5.974, 12.091], [4.244, 9.852, 11.429], [0.204, 7.961, 6.485], [2.665, 4.53, 9.749], [7.483, 2.126, 10.739], [6.039, 6.033, 12.214], [4.687, 8.413, 12.056], [1.46, 4.452, 11.977], [8.663, 4.085, 9.112], [6.785, 0.727, 10.272], [3.486, 9.689, 10.02], [10.224, 6.292, 12.382], [4.791, 6.823, 11.666], [1.761, 2.046, 9.577], [0.842, 0.736, 13.606], [9.102, 10.183, 6.69], [2.8, 1.732, 5.355], [9.939, 0.973, 8.92], [10.346, 8.056, 24.219], [3.093, 0.085, 18.896], [8.638, 4.964, 20.938], [6.845, 2.808, 24.221], [1.843, 8.128, 20.174], [1.598, 4.101, 24.593], [3.345, 1.333, 22.831], [0.427, 3.884, 16.786], [10.344, 9.307, 22.635], [3.346, 2.806, 24.219], [1.536, 1.45, 19.323], [10.5, 9.165, 20.501], [7.175, 7.404, 19.68], [5.298, 6.465, 19.102], [8.596, 1.662, 24.645], [3.345, 6.584, 22.833], [6.847, 6.583, 22.833], [8.594, 9.351, 24.593], [8.596, 5.47, 23.12], [10.476, 10.352, 18.874], [10.346, 6.585, 22.829], [1.594, 1.66, 24.643], [3.396, 9.42, 20.499], [7.856, 4.053, 15.692], [2.536, 3.186, 18.576], [10.473, 3.989, 20.551], [3.346, 8.057, 24.22], [5.095, 1.66, 24.645], [1.562, 0.043, 21.016], [8.66, 10.145, 20.917], [10.345, 1.334, 22.833], [9.943, 7.576, 19.476], [5.755, 10.287, 16.308], [5.096, 6.91, 24.645], [8.625, 0.962, 19.024], [6.845, 9.306, 22.637], [10.345, 4.058, 22.639], [10.384, 5.156, 18.893], [6.664, 3.828, 20.575], [8.568, 6.172, 18.825], [6.847, 8.056, 24.22], [4.855, 8.05, 20.374], [4.868, 2.636, 16.503], [5.091, 4.101, 24.594], [8.592, 4.103, 24.595], [5.104, 5.33, 20.981], [6.846, 1.334, 22.833], [1.408, 1.473, 17.243], [8.598, 6.91, 24.645], [5.095, 0.22, 23.12], [1.632, 7.332, 17.238], [3.492, 9.206, 15.506], [3.345, 4.057, 22.635], [3.293, 4.082, 20.395], [6.681, 9.173, 20.503], [1.594, 0.221, 23.118], [5.127, 0.007, 20.988], [5.095, 5.471, 23.121], [5.095, 9.351, 24.593], [8.594, 0.222, 23.12], [6.845, 4.056, 22.637], [7.561, 2.167, 20.125], [7.075, 5.973, 15.412], [1.594, 9.351, 24.591], [5.296, 4.748, 14.7], [5.468, 5.551, 17.108], [3.346, 9.305, 22.636], [10.346, 2.807, 24.221], [1.433, 6.549, 18.96], [1.595, 5.471, 23.121], [1.594, 6.91, 24.645], [6.866, 4.98, 18.99], [5.789, 7.613, 15.239], [4.607, 1.136, 14.602], [9.728, 1.74, 15.282], [8.174, 6.558, 16.944], [8.095, 2.368, 15.694], [7.998, 6.314, 13.674], [1.454, 9.639, 16.837], [1.907, 2.545, 14.983], [4.702, 4.296, 16.207], [1.808, 3.15, 16.778], [2.889, 6.727, 15.11], [4.805, 8.066, 17.775], [1.732, 2.776, 20.873], [10.145, 2.345, 19.443], [5.299, 1.24, 18.442], [7.073, 10.158, 18.878], [7.011, 1.737, 14.641], [5.018, 8.799, 16.243], [3.357, 5.736, 19.097], [1.527, 5.329, 20.96], [7.878, 1.751, 17.311], [3.013, 4.584, 16.318]]}, "structure_after_r2SCAN": {"cell_angstrom": [10.5, 10.5, 30.0], "elements": "O O Si O O O O O O O Si O O O Si Si O O Si Si O O Si Si O O Si O Si Si O Si Si Si Si Si O Si Si O Si O Si O O O O O Si O O O O O O Si O O O O O O O Si O O Si O O O O O Hf O O Hf O O O O O Hf Hf Hf O Hf O O O O Hf O O O Hf O O Hf Hf O O O O O O O Hf O O O Hf Hf Hf O O O O O O O O Hf O O O Hf Hf Hf O Hf O Hf O O Hf O O O O Hf Hf Hf O O O Sr O O V O Sr O V V Sr O O O Sr O O V O O O O", "tags": "0101110100101101000010010111110001110000000001010000111101111101111110002112122122111122222122111122112112122111211221212211211212222112112212211111111111111111111111", "positions_angstrom": [[8.918, 8.432, 8.533], [3.173, 0.055, 12.436], [9.775, 1.052, 7.3], [7.763, 9.911, 10.325], [10.07, 8.525, 10.81], [5.537, 0.366, 11.258], [4.837, 8.443, 8.131], [5.028, 3.073, 20.21], [6.283, 1.078, 8.747], [0.777, 1.049, 6.712], [7.743, 6.109, 12.148], [5.702, 6.305, 5.703], [0.79, 0.349, 11.117], [4.859, 6.71, 10.086], [7.134, 6.383, 6.575], [1.509, 10.359, 12.465], [3.78, 4.45, 5.448], [2.109, 9.531, 5.587], [1.842, 8.138, 6.429], [5.511, 2.351, 8.101], [1.138, 5.783, 14.442], [2.535, 3.349, 7.402], [4.111, 5.93, 6.099], [8.557, 3.405, 10.599], [6.579, 3.515, 7.879], [1.265, 8.74, 12.654], [0.347, 1.537, 10.137], [1.652, 6.854, 10.71], [0.549, 7.588, 11.67], [8.613, 8.508, 10.129], [4.159, 5.885, 7.723], [8.142, 3.76, 7.601], [2.794, 3.078, 8.971], [0.561, 2.274, 14.37], [2.378, 5.424, 11.07], [0.532, 5.04, 13.221], [8.94, 2.442, 7.0], [2.239, 0.499, 6.285], [9.228, 8.556, 6.943], [8.087, 7.658, 6.173], [5.133, 6.892, 8.566], [8.111, 5.044, 6.576], [3.501, 2.99, 6.137], [4.367, 2.756, 9.17], [4.866, 2.257, 6.627], [10.005, 2.702, 10.871], [2.849, 6.98, 5.78], [8.193, 4.617, 11.599], [3.508, 9.333, 8.461], [3.264, 0.193, 7.567], [6.653, 6.576, 8.117], [2.259, 8.384, 7.998], [7.911, 7.269, 10.944], [10.394, 3.558, 13.601], [3.576, 5.934, 12.088], [4.266, 9.86, 11.422], [0.204, 7.961, 6.485], [2.662, 4.52, 9.767], [7.495, 2.142, 10.737], [6.113, 6.094, 12.264], [4.702, 8.421, 12.044], [1.515, 4.492, 12.032], [8.663, 4.085, 9.112], [6.816, 0.736, 10.266], [3.494, 9.691, 10.018], [10.268, 6.328, 12.36], [4.851, 6.828, 11.678], [1.762, 2.037, 9.556], [0.938, 0.824, 13.616], [9.102, 10.183, 6.69], [2.8, 1.732, 5.355], [9.939, 0.973, 8.92], [10.496, 8.191, 24.322], [3.235, 0.213, 18.992], [8.778, 5.091, 21.034], [6.995, 2.943, 24.324], [1.985, 8.267, 20.276], [1.748, 4.236, 24.696], [3.495, 1.468, 22.935], [0.544, 3.983, 16.856], [10.494, 9.442, 22.738], [3.495, 2.942, 24.322], [1.669, 1.573, 19.412], [10.651, 9.29, 20.608], [7.306, 7.525, 19.756], [5.435, 6.576, 19.174], [8.746, 1.797, 24.749], [3.495, 6.719, 22.937], [6.996, 6.718, 22.936], [8.744, 9.486, 24.696], [8.746, 5.606, 23.224], [10.619, 10.456, 18.972], [10.496, 6.72, 22.933], [1.744, 1.795, 24.747], [3.539, 9.565, 20.602], [7.96, 4.088, 15.764], [2.637, 3.325, 18.639], [10.615, 4.113, 20.656], [3.496, 8.192, 24.324], [5.245, 1.796, 24.748], [1.704, 0.185, 21.115], [8.804, 10.286, 21.013], [10.495, 1.469, 22.936], [10.082, 7.692, 19.6], [5.863, 10.337, 16.381], [5.246, 7.046, 24.748], [8.761, 1.067, 19.142], [6.994, 9.441, 22.74], [10.494, 4.193, 22.742], [10.529, 5.267, 18.992], [6.803, 3.965, 20.676], [8.707, 6.288, 18.927], [6.997, 8.191, 24.323], [4.982, 8.192, 20.397], [4.953, 2.68, 16.557], [5.241, 4.237, 24.697], [8.742, 4.238, 24.698], [5.25, 5.469, 21.078], [6.996, 1.469, 22.937], [1.513, 1.568, 17.332], [8.748, 7.045, 24.749], [5.245, 0.356, 23.224], [1.749, 7.435, 17.356], [3.6, 9.268, 15.556], [3.495, 4.192, 22.738], [3.433, 4.214, 20.493], [6.82, 9.286, 20.604], [1.744, 0.356, 23.221], [5.273, 0.131, 21.087], [5.245, 5.606, 23.224], [5.244, 9.486, 24.697], [8.744, 0.357, 23.223], [6.995, 4.191, 22.74], [7.664, 2.301, 20.176], [7.211, 6.021, 15.51], [1.743, 9.486, 24.694], [5.43, 4.788, 14.754], [5.62, 5.583, 17.166], [3.495, 9.44, 22.739], [10.495, 2.942, 24.324], [1.565, 6.673, 19.093], [1.744, 5.606, 23.224], [1.744, 7.046, 24.749], [7.013, 5.098, 19.08], [5.927, 7.667, 15.284], [4.723, 1.183, 14.672], [9.847, 1.794, 15.337], [8.312, 6.643, 17.028], [8.217, 2.405, 15.77], [8.087, 6.309, 13.721], [1.512, 9.729, 16.92], [2.005, 2.614, 15.046], [4.827, 4.349, 16.255], [1.921, 3.234, 16.863], [2.93, 6.795, 15.246], [4.916, 8.101, 17.799], [1.887, 2.909, 20.959], [10.275, 2.445, 19.588], [5.446, 1.355, 18.54], [7.205, 10.259, 18.98], [7.121, 1.75, 14.741], [5.132, 8.849, 16.281], [3.494, 5.854, 19.188], [1.667, 5.463, 21.062], [8.033, 1.805, 17.391], [3.141, 4.652, 16.335]]}, "run_times": ["melt and quench of 2 cells with the learned potential PET-MAD, 64 runs (166 atoms): 2,007 to 5,670 s each on 4 vCPUs (AMD EPYC, Intel Xeon).", "r²SCAN relaxation, 128 runs (166 atoms): 115 to 1,144 s each on 16 vCPUs (AMD EPYC, Intel Xeon).", "HSE06 single point, 4 runs (166 atoms): 723 to 1,045 s each on 16 vCPUs (AMD EPYC, Intel Xeon)."]}